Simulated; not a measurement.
{"pair": "Co–Br", "atomic_numbers": [27, 35], "series": ["Short-range repulsion between Co and another atom", "Short-range repulsion between Br and another atom"], "about": "The energy of two neutral atoms as they're pushed together, over that of the separate atoms in the same method. It sets how an ion scatters and slows in plasma etching, sputtering and implantation. Each value is that of the lowest electronic state found with the nuclei at rest. A real collision can be too fast to stay in that state, and can eject electrons, and in a solid the neighbours change the last few eV.", "method": "All-electron calculations in PySCF, spin-unrestricted, with scalar relativity (spin-free X2C), Gaussian nuclei, density fitting and no spin–orbit coupling. The basis is Dyall's uncontracted all-electron triple-zeta one, to which we added even-tempered diffuse functions, and d and f functions in its gaps. It has no counterpoise correction. Of the functionals, r²SCAN is the main one, and only ωB97M-V has a term for dispersion.", "search": "At each distance r²SCAN searched the spins and the numbers of filled σ, π, δ and φ orbitals, in the like double-zeta basis, with real orbitals and the symmetry C2v. It moved one electron at a time, tried the neighbouring distances' configurations and orbitals, and tried opposite spins on the two atoms. The other methods ranked up to twelve of its configurations within 2 eV of its lowest, in that basis. Its own lowest few and each of theirs were then run in the triple-zeta basis, where each method gives its lowest. They all start from r²SCAN's orbitals, so they can miss a state that it puts higher or lacks, as where Hartree–Fock would part the two spins further, or slide into another of the same symmetry. No solution's stability was tested, so one may be a saddle point, and too high. For each free atom, up to eight within 2 eV were run in every method. A d-block atom was also run from every high-spin filling of its s and d orbitals, and of their hybrids. Under about 100 eV, Hartree–Fock then made a like search of its own for the pair, and gives the lower of its two results. MP2 and CCSD(T) weren't run on that search's states.", "correlated_methods": "CCSD(T) is unrestricted MP2 in the triple-zeta basis, plus the difference between CCSD(T) and MP2 in the double-zeta one, without its highest empty orbitals. For the pair it's the lowest over the configurations that are lowest in r²SCAN, ωB97M-V or MP2. A run with an amplitude over 0.6 has broken down, and isn't counted, for the pair or for an atom. CCSD(T) also needs the same Hartree–Fock determinant in both bases. So under 100 eV it isn't given where a jump in the difference between their MP2 correlation energies suggests otherwise, as at about 0.2% of points. MP2 and CCSD(T) correlate the outer 34 of the 62 electrons, and are given only at distances where a gap still lies between those and the rest. In MP2 tests of four heavy pairs that freeze shallow shells, that raised the repulsion by up to 4% at 20 to 110 eV, and by up to 16% at a few eV.", "formulas": "ZBL, Kr–C and Molière aren't calculations of this pair. They're the general screened Coulomb formulas that simulators of sputtering and implantation use, with the last two on Firsov's screening length, as in SDTrimSP's manual (Mutzke et al., report IPP 2019-02).", "numerical_checks": "A sample of 89 pairs was searched again, about twice as widely. Atoms with open d shells are the hardest to search, and there is one such atom in 39 of those pairs, and two in 14. Of the sample's 1845 distances, the second search was over 0.05 eV lower at 5 (at worst by 0.08 eV, for Mg–La at 2.2 Å, or 4% of its energy of 2.11 eV), and the first at 4 (at worst by 0.12 eV, for Br–Zr at 2 Å, or 7.1% of its energy of -1.67 eV). At 24 test geometries of 12 pairs, a much finer grid, exact integrals on the same density, and dropping fewer nearly dependent functions each moved r²SCAN's repulsion by at most 0.004 eV, and at most 0.7%.", "lab_check": "This sort of pair hasn't been checked against measurements, which we have only for pairs of noble gases. Pairs of noble gases missed our check against 26 curves of 14 pairs, which were fitted to the scattering of fast beams between 1954 and 1974, and mostly come from one review (Leonas, Sov. Phys. Usp. 15, 266 (1973)). At the middles of those curves, from 0.4 to 78 eV, r²SCAN's closest approach is off by a mean 5.4% (the mark was 5%, the signed mean is +3.7% and the worst 13%), CCSD(T)'s by 5.4% and the ZBL formula's by 9.7%. In its changes between pairs, of a mean 0.61 Å, r²SCAN is off by 21% (the mark was a third), with the right sign in 219 of the 222 over 0.1 Å.", "doubts": ["CCSD(T) puts the free Co atom's configuration that is lowest in r²SCAN 0.6 eV over another. So the two methods' curves end in unlike atoms, and r²SCAN's last few eV are less sure, as are the formulas' errors against them."], "free_atoms_in_r²SCAN": {"Co": {"spin": 3, "highest_filled_level_eV": -4.22}, "Br": {"spin": 1, "highest_filled_level_eV": -7.75}}, "energies_eV": [{"distance_Å": 0.25, "r²SCAN": 9717.8, "LDA": 9695.8, "PBE0": 9712.4, "ωB97M-V": 9717.6, "Hartree–Fock": 9725.1, "ZBL": 9921.8, "Kr–C": 9825.9, "Molière": 9818.5}, {"distance_Å": 0.3, "r²SCAN": 6406.7, "LDA": 6388.7, "PBE0": 6402.4, "ωB97M-V": 6407.0, "Hartree–Fock": 6413.2, "ZBL": 6436.9, "Kr–C": 6424.2, "Molière": 6642.9}, {"distance_Å": 0.35, "r²SCAN": 4282.5, "LDA": 4268.7, "PBE0": 4279.1, "ωB97M-V": 4283.0, "Hartree–Fock": 4286.6, "ZBL": 4358.6, "Kr–C": 4373.6, "Molière": 4703.8}, {"distance_Å": 0.4, "r²SCAN": 2915.4, "LDA": 2904.7, "PBE0": 2913.0, "ωB97M-V": 2916.2, "Hartree–Fock": 2917.8, "MP2": 2916.4, "CCSD(T)": 2916.0, "ZBL": 3051.8, "Kr–C": 3070.8, "Molière": 3439.4}, {"distance_Å": 0.45, "r²SCAN": 2063.4, "LDA": 2055.3, "PBE0": 2062.0, "ωB97M-V": 2065.0, "Hartree–Fock": 2065.5, "MP2": 2064.3, "CCSD(T)": 2064.2, "ZBL": 2195.0, "Kr–C": 2210.1, "Molière": 2573.9}, {"distance_Å": 0.5, "r²SCAN": 1510.6, "LDA": 1502.4, "PBE0": 1510.1, "ωB97M-V": 1512.3, "Hartree–Fock": 1515.6, "MP2": 1511.0, "CCSD(T)": 1512.2, "ZBL": 1613.9, "Kr–C": 1623.6, "Molière": 1959.5}, {"distance_Å": 0.6, "r²SCAN": 844.1, "LDA": 837.3, "PBE0": 843.9, "ωB97M-V": 845.6, "Hartree–Fock": 851.4, "MP2": 843.5, "CCSD(T)": 845.2, "ZBL": 918.9, "Kr–C": 920.7, "Molière": 1177.6}, {"distance_Å": 0.7, "r²SCAN": 490.9, "LDA": 486.0, "PBE0": 490.9, "ωB97M-V": 492.0, "Hartree–Fock": 496.4, "MP2": 490.4, "CCSD(T)": 491.6, "ZBL": 551.2, "Kr–C": 549.8, "Molière": 731.5}, {"distance_Å": 0.8, "r²SCAN": 289.3, "LDA": 285.2, "PBE0": 289.7, "ωB97M-V": 290.5, "Hartree–Fock": 295.4, "MP2": 288.8, "CCSD(T)": 289.9, "ZBL": 343.7, "Kr–C": 341.4, "Molière": 464.8}, {"distance_Å": 0.9, "r²SCAN": 169.2, "LDA": 165.4, "PBE0": 169.7, "ωB97M-V": 170.4, "Hartree–Fock": 176.4, "MP2": 166.5, "CCSD(T)": 169.5, "ZBL": 220.9, "Kr–C": 218.3, "Molière": 300.2}, {"distance_Å": 1.0, "r²SCAN": 102.1, "LDA": 98.56, "PBE0": 102.5, "ωB97M-V": 103.0, "Hartree–Fock": 109.0, "MP2": 99.2, "CCSD(T)": 102.2, "ZBL": 145.4, "Kr–C": 142.8, "Molière": 196.4}, {"distance_Å": 1.1, "r²SCAN": 62.28, "LDA": 59.27, "PBE0": 62.97, "ωB97M-V": 63.67, "Hartree–Fock": 69.4, "MP2": 61.23, "CCSD(T)": 63.12, "ZBL": 97.8, "Kr–C": 95.0, "Molière": 129.8}, {"distance_Å": 1.2, "r²SCAN": 37.99, "LDA": 35.23, "PBE0": 38.67, "ωB97M-V": 39.28, "Hartree–Fock": 44.85, "MP2": 37.25, "CCSD(T)": 38.86, "ZBL": 66.99, "Kr–C": 64.07, "Molière": 86.47}, {"distance_Å": 1.3, "r²SCAN": 22.86, "LDA": 20.32, "PBE0": 23.52, "ωB97M-V": 24.05, "Hartree–Fock": 29.11, "MP2": 22.39, "CCSD(T)": 23.71, "ZBL": 46.66, "Kr–C": 43.66, "Molière": 58.03}, {"distance_Å": 1.4, "r²SCAN": 13.19, "LDA": 10.86, "PBE0": 13.8, "ωB97M-V": 14.27, "Hartree–Fock": 18.85, "MP2": 12.88, "CCSD(T)": 13.99, "ZBL": 32.99, "Kr–C": 30.01, "Molière": 39.17}, {"distance_Å": 1.5, "r²SCAN": 6.936, "LDA": 4.814, "PBE0": 7.491, "ωB97M-V": 7.84, "Hartree–Fock": 12.05, "MP2": 6.702, "CCSD(T)": 7.659, "ZBL": 23.66, "Kr–C": 20.76, "Molière": 26.58}, {"distance_Å": 1.6, "r²SCAN": 2.746, "LDA": 0.987, "PBE0": 3.269, "ωB97M-V": 3.544, "Hartree–Fock": 7.313, "MP2": 2.573, "CCSD(T)": 3.523, "ZBL": 17.19, "Kr–C": 14.45, "Molière": 18.11}, {"distance_Å": 1.8, "r²SCAN": -1.64, "LDA": -2.801, "PBE0": -1.176, "ωB97M-V": -0.99, "Hartree–Fock": 1.504, "MP2": -1.542, "CCSD(T)": -0.774, "ZBL": 9.387, "Kr–C": 7.092, "Molière": 8.509}, {"distance_Å": 2.0, "r²SCAN": -3.205, "LDA": -4.08, "PBE0": -2.807, "ωB97M-V": -2.677, "Hartree–Fock": -1.064, "MP2": -3.006, "CCSD(T)": -2.195, "ZBL": 5.332, "Kr–C": 3.53, "Molière": 4.047}], "closest_approach": {"about": "The turning point of a head-on collision with that energy in the centre-of-mass frame, by interpolating each method's energies.", "values": [{"energy_eV": 1, "distance_Å": {"r²SCAN": 1.659, "LDA": 1.6, "PBE0": 1.679, "ωB97M-V": 1.688, "Hartree–Fock": 1.827, "MP2": 1.656, "CCSD(T)": 1.691, "ZBL": 2.659, "Kr–C": 2.369, "Molière": 2.383}, "formulas'_errors_in_%_of_r²SCAN's_distance": {"ZBL": 60.3, "Kr–C": 42.8, "Molière": 43.7}, "of_the_methods_but_Hartree–Fock": {"spread_in_%_of_r²SCAN's_distance": 5.5, "against_ZBL": "all stop the atoms closer together"}}, {"energy_eV": 3, "distance_Å": {"r²SCAN": 1.592, "LDA": 1.541, "PBE0": 1.608, "ωB97M-V": 1.617, "Hartree–Fock": 1.732, "MP2": 1.587, "CCSD(T)": 1.616, "ZBL": 2.216, "Kr–C": 2.047, "Molière": 2.081}, "formulas'_errors_in_%_of_r²SCAN's_distance": {"ZBL": 39.2, "Kr–C": 28.6, "Molière": 30.7}, "of_the_methods_but_Hartree–Fock": {"spread_in_%_of_r²SCAN's_distance": 4.7, "against_ZBL": "all stop the atoms closer together"}}, {"energy_eV": 10, "distance_Å": {"r²SCAN": 1.446, "LDA": 1.412, "PBE0": 1.455, "ωB97M-V": 1.462, "Hartree–Fock": 1.539, "MP2": 1.442, "CCSD(T)": 1.458, "ZBL": 1.778, "Kr–C": 1.703, "Molière": 1.757}, "formulas'_errors_in_%_of_r²SCAN's_distance": {"ZBL": 23.0, "Kr–C": 17.8, "Molière": 21.5}, "of_the_methods_but_Hartree–Fock": {"spread_in_%_of_r²SCAN's_distance": 3.5, "against_ZBL": "all stop the atoms closer together"}}, {"energy_eV": 30, "distance_Å": {"r²SCAN": 1.247, "LDA": 1.23, "PBE0": 1.252, "ωB97M-V": 1.255, "Hartree–Fock": 1.293, "MP2": 1.243, "CCSD(T)": 1.253, "ZBL": 1.428, "Kr–C": 1.4, "Molière": 1.469}, "formulas'_errors_in_%_of_r²SCAN's_distance": {"ZBL": 14.5, "Kr–C": 12.3, "Molière": 17.8}, "of_the_methods_but_Hartree–Fock": {"spread_in_%_of_r²SCAN's_distance": 2.0, "against_ZBL": "all stop the atoms closer together"}}, {"energy_eV": 100, "distance_Å": {"r²SCAN": 1.004, "LDA": 0.997, "PBE0": 1.005, "ωB97M-V": 1.006, "Hartree–Fock": 1.019, "MP2": 0.998, "CCSD(T)": 1.005, "ZBL": 1.094, "Kr–C": 1.087, "Molière": 1.164}, "formulas'_errors_in_%_of_r²SCAN's_distance": {"ZBL": 9.0, "Kr–C": 8.3, "Molière": 15.9}, "of_the_methods_but_Hartree–Fock": {"spread_in_%_of_r²SCAN's_distance": 0.9, "against_ZBL": "all stop the atoms closer together"}}, {"energy_eV": 300, "distance_Å": {"r²SCAN": 0.793, "LDA": 0.791, "PBE0": 0.793, "ωB97M-V": 0.794, "Hartree–Fock": 0.797, "MP2": 0.793, "CCSD(T)": 0.794, "ZBL": 0.83, "Kr–C": 0.828, "Molière": 0.9}, "formulas'_errors_in_%_of_r²SCAN's_distance": {"ZBL": 4.7, "Kr–C": 4.4, "Molière": 13.5}, "of_the_methods_but_Hartree–Fock": {"spread_in_%_of_r²SCAN's_distance": 0.4, "against_ZBL": "all stop the atoms closer together"}}, {"energy_eV": 1000, "distance_Å": {"r²SCAN": 0.57, "LDA": 0.569, "PBE0": 0.57, "ωB97M-V": 0.57, "Hartree–Fock": 0.571, "MP2": 0.57, "CCSD(T)": 0.57, "ZBL": 0.584, "Kr–C": 0.585, "Molière": 0.634}, "formulas'_errors_in_%_of_r²SCAN's_distance": {"ZBL": 2.5, "Kr–C": 2.6, "Molière": 11.2}, "of_the_methods_but_Hartree–Fock": {"spread_in_%_of_r²SCAN's_distance": 0.3, "against_ZBL": "all stop the atoms closer together"}}, {"energy_eV": 3000, "distance_Å": {"r²SCAN": 0.3961, "LDA": 0.3956, "PBE0": 0.396, "ωB97M-V": 0.3961, "Hartree–Fock": 0.3962, "ZBL": 0.4025, "Kr–C": 0.4034, "Molière": 0.4232}, "formulas'_errors_in_%_of_r²SCAN's_distance": {"ZBL": 1.6, "Kr–C": 1.9, "Molière": 6.8}, "of_the_methods_but_Hartree–Fock": {"spread_in_%_of_r²SCAN's_distance": 0.1, "against_ZBL": "all stop the atoms closer together"}}]}, "momentum_transfer_cross_section": {"about": "The classical scattering integral of 1 − cos θ over the impact area, at that energy in the centre-of-mass frame, by our own quadrature. A calculated curve counts only where it's positive, so the pair's attraction is left out. The nuclear stopping is the energy that the moving atom loses to one at rest, integrated over the impact area, and so is that area times half its loss in a head-on collision. It's for the elements' mean masses, and leaves out electronic stopping.", "values": [{"energy_eV": 100, "area_Å²": {"r²SCAN": 3.66, "LDA": 3.61, "PBE0": 3.68, "ωB97M-V": 3.69, "Hartree–Fock": 3.82, "MP2": 3.64, "CCSD(T)": 3.68, "ZBL": 4.42, "Kr–C": 4.35, "Molière": 4.91}, "formulas'_errors_in_%_of_r²SCAN's_area": {"ZBL": 20.7, "Kr–C": 18.7, "Molière": 34.1}, "nuclear_stopping": {"Co on Br": {"energy_in_the_laboratory_eV": 174, "eV_Å²": {"r²SCAN": 311.0, "ZBL": 376.0}}, "Br on Co": {"energy_in_the_laboratory_eV": 236, "eV_Å²": {"r²SCAN": 422.0, "ZBL": 509.0}}}}, {"energy_eV": 300, "area_Å²": {"r²SCAN": 2.33, "LDA": 2.31, "PBE0": 2.33, "ωB97M-V": 2.34, "Hartree–Fock": 2.36, "MP2": 2.32, "CCSD(T)": 2.33, "ZBL": 2.62, "Kr–C": 2.61, "Molière": 3.05}, "formulas'_errors_in_%_of_r²SCAN's_area": {"ZBL": 12.4, "Kr–C": 11.9, "Molière": 30.9}, "nuclear_stopping": {"Co on Br": {"energy_in_the_laboratory_eV": 521, "eV_Å²": {"r²SCAN": 594.0, "ZBL": 667.0}}, "Br on Co": {"energy_in_the_laboratory_eV": 707, "eV_Å²": {"r²SCAN": 805.0, "ZBL": 905.0}}}}, {"energy_eV": 1000, "area_Å²": {"r²SCAN": 1.28, "LDA": 1.27, "PBE0": 1.28, "ωB97M-V": 1.28, "Hartree–Fock": 1.28, "MP2": 1.28, "CCSD(T)": 1.28, "ZBL": 1.35, "Kr–C": 1.35, "Molière": 1.61}, "formulas'_errors_in_%_of_r²SCAN's_area": {"ZBL": 5.8, "Kr–C": 5.8, "Molière": 25.5}, "nuclear_stopping": {"Co on Br": {"energy_in_the_laboratory_eV": 1738, "eV_Å²": {"r²SCAN": 1090.0, "ZBL": 1150.0}}, "Br on Co": {"energy_in_the_laboratory_eV": 2356, "eV_Å²": {"r²SCAN": 1470.0, "ZBL": 1560.0}}}}, {"energy_eV": 3000, "area_Å²": {"r²SCAN": 0.647, "LDA": 0.646, "PBE0": 0.647, "ωB97M-V": 0.648, "Hartree–Fock": 0.648, "ZBL": 0.673, "Kr–C": 0.676, "Molière": 0.773}, "formulas'_errors_in_%_of_r²SCAN's_area": {"ZBL": 3.9, "Kr–C": 4.4, "Molière": 19.3}, "nuclear_stopping": {"Co on Br": {"energy_in_the_laboratory_eV": 5213, "eV_Å²": {"r²SCAN": 1650.0, "ZBL": 1710.0}}, "Br on Co": {"energy_in_the_laboratory_eV": 7068, "eV_Å²": {"r²SCAN": 2240.0, "ZBL": 2320.0}}}}]}, "electronic_states": {"about": "In r²SCAN. The screening is the energy as a share of the bare nuclei's repulsion. The spin is the excess of electrons with one spin over those with the other, or 2S. Where S² is well over S(S + 1), the determinant mixes several spin states, and its spin needn't be the true ground state's. Other methods' spins are given where their lowest configuration's differs. A dipole is positive if the second atom's end is. The next configuration's energy is over the lowest's, and is given only where one that was run lies within 1 eV. It has to differ in its numbers of σ, π, δ or φ electrons, or of doubly filled orbitals.", "values": [{"distance_Å": 0.25, "screening": 0.179, "electrons": "26 σ, 24 π, 12 δ", "spin": 0, "S²": 0.0, "highest_filled_level_eV": -6.34, "dipole_D": 0.49, "starts_tried": 6}, {"distance_Å": 0.3, "screening": 0.141, "electrons": "26 σ, 24 π, 12 δ", "spin": 0, "S²": 0.0, "highest_filled_level_eV": -6.64, "dipole_D": 0.58, "starts_tried": 8}, {"distance_Å": 0.35, "screening": 0.11, "electrons": "28 σ, 24 π, 10 δ", "spin": 2, "S²": 2.0, "highest_filled_level_eV": -4.2, "dipole_D": 1.43, "next_configuration_eV": 0.55, "starts_tried": 22}, {"distance_Å": 0.4, "screening": 0.0857, "electrons": "28 σ, 24 π, 10 δ", "spin": 2, "S²": 2.01, "highest_filled_level_eV": -3.92, "dipole_D": 1.79, "spin_in_other_methods": {"Hartree–Fock": 4}, "next_configuration_eV": 0.17, "starts_tried": 23}, {"distance_Å": 0.45, "screening": 0.0682, "electrons": "27 σ, 26 π, 9 δ", "spin": 4, "S²": 6.0, "highest_filled_level_eV": -4.14, "dipole_D": 3.99, "next_configuration_eV": 0.3, "starts_tried": 25}, {"distance_Å": 0.5, "screening": 0.0555, "electrons": "26 σ, 28 π, 8 δ", "spin": 0, "S²": 0.0, "highest_filled_level_eV": -3.53, "dipole_D": 5.41, "spin_in_other_methods": {"PBE0": 2, "Hartree–Fock": 4}, "next_configuration_eV": 0.03, "starts_tried": 19}, {"distance_Å": 0.6, "screening": 0.0372, "electrons": "26 σ, 28 π, 8 δ", "spin": 0, "S²": 0.0, "highest_filled_level_eV": -6.05, "dipole_D": 2.58, "starts_tried": 8}, {"distance_Å": 0.7, "screening": 0.0253, "electrons": "26 σ, 28 π, 8 δ", "spin": 0, "S²": 0.0, "highest_filled_level_eV": -5.58, "dipole_D": 1.83, "starts_tried": 6}, {"distance_Å": 0.8, "screening": 0.017, "electrons": "26 σ, 28 π, 8 δ", "spin": 0, "S²": 0.0, "highest_filled_level_eV": -6.02, "dipole_D": 0.15, "starts_tried": 7}, {"distance_Å": 0.9, "screening": 0.0112, "electrons": "26 σ, 28 π, 8 δ", "spin": 0, "S²": 0.0, "highest_filled_level_eV": -5.84, "dipole_D": -0.75, "starts_tried": 9}, {"distance_Å": 1.0, "screening": 0.0075, "electrons": "27 σ, 27 π, 8 δ", "spin": 2, "S²": 2.0, "highest_filled_level_eV": -5.14, "dipole_D": 0.31, "spin_in_other_methods": {"LDA": 0, "PBE0": 0, "ωB97M-V": 0, "MP2": 0, "CCSD(T)": 0}, "next_configuration_eV": 0.01, "starts_tried": 16}, {"distance_Å": 1.1, "screening": 0.00503, "electrons": "28 σ, 26 π, 8 δ", "spin": 2, "S²": 2.01, "highest_filled_level_eV": -5.4, "dipole_D": -0.26, "next_configuration_eV": 0.67, "starts_tried": 15}, {"distance_Å": 1.2, "screening": 0.00335, "electrons": "28 σ, 26 π, 8 δ", "spin": 2, "S²": 2.01, "highest_filled_level_eV": -5.68, "dipole_D": -0.9, "starts_tried": 15}, {"distance_Å": 1.3, "screening": 0.00218, "electrons": "28 σ, 26 π, 8 δ", "spin": 2, "S²": 2.01, "highest_filled_level_eV": -4.98, "dipole_D": -1.27, "next_configuration_eV": 0.66, "starts_tried": 17}, {"distance_Å": 1.4, "screening": 0.00136, "electrons": "28 σ, 26 π, 8 δ", "spin": 2, "S²": 2.01, "highest_filled_level_eV": -4.52, "dipole_D": -1.55, "next_configuration_eV": 0.29, "starts_tried": 17}, {"distance_Å": 1.5, "screening": 0.000765, "electrons": "28 σ, 26 π, 8 δ", "spin": 2, "S²": 2.01, "highest_filled_level_eV": -4.23, "dipole_D": -1.82, "next_configuration_eV": 0.03, "starts_tried": 18}, {"distance_Å": 1.6, "screening": 0.000323, "electrons": "28 σ, 27 π, 7 δ", "spin": 2, "S²": 2.01, "highest_filled_level_eV": -4.67, "dipole_D": -2.39, "spin_in_other_methods": {"Hartree–Fock": 4}, "next_configuration_eV": 0.16, "starts_tried": 22}, {"distance_Å": 1.8, "screening": -0.000217, "electrons": "28 σ, 27 π, 7 δ", "spin": 2, "S²": 2.01, "highest_filled_level_eV": -4.66, "dipole_D": -2.98, "spin_in_other_methods": {"Hartree–Fock": 4}, "next_configuration_eV": 0.38, "starts_tried": 26}, {"distance_Å": 2.0, "screening": -0.000471, "electrons": "28 σ, 27 π, 7 δ", "spin": 2, "S²": 2.02, "highest_filled_level_eV": -4.71, "dipole_D": -3.63, "spin_in_other_methods": {"Hartree–Fock": 4}, "next_configuration_eV": 0.35, "starts_tried": 29}]}, "convergence_with_the_basis": [{"distance_Å": 0.4, "r²SCAN_eV": {"double_zeta": 2953.2, "triple_zeta": 2915.4, "quadruple_zeta": 2913.1}, "triple_over_quadruple_in_%": 0.1}, {"distance_Å": 0.8, "r²SCAN_eV": {"double_zeta": 292.0, "triple_zeta": 289.3, "quadruple_zeta": 288.9}, "triple_over_quadruple_in_%": 0.1}, {"distance_Å": 1.2, "r²SCAN_eV": {"double_zeta": 38.46, "triple_zeta": 37.99, "quadruple_zeta": 37.9}, "triple_over_quadruple_in_%": 0.2}, {"distance_Å": 1.6, "r²SCAN_eV": {"double_zeta": 2.806, "triple_zeta": 2.746, "quadruple_zeta": 2.741}, "triple_over_quadruple_in_%": 0.2}], "against_VASP": {"about": "How close VASP's PAW files can come. These are other runs than those above: r²SCAN without spin and with Fermi smearing of 0.3 eV, for the pair and its atoms, so that both codes treat spin and occupations alike. The values are free energies. VASP had its PBE-made files, a cubic box of 11 Å and the stated cutoff. Its error is against PySCF with all electrons, and includes those of its frozen cores, its overlapping spheres, its cutoff and its box, and that of PySCF's basis. The box's reached 3.5% in tests with Cs, at 3 eV. VASP's error is given as a percentage only where the all-electron repulsion is over 3 eV. A null is a run that didn't converge or finish, as VASP's may not where its spheres overlap far.", "values": [{"distance_Å": 0.9, "all_electrons_eV": 167.9, "VASP_eV": {"Co and Br at 400 eV": 103.2, "Co_pv and Br at 400 eV": 120.8, "Co_sv_GW and Br_GW at 900 eV": 109.0}, "error_in_%": {"Co and Br at 400 eV": -38.6, "Co_pv and Br at 400 eV": -28.1, "Co_sv_GW and Br_GW at 900 eV": -35.1}}, {"distance_Å": 1.0, "all_electrons_eV": 100.4, "VASP_eV": {"Co and Br at 400 eV": 69.01, "Co_pv and Br at 400 eV": 74.63, "Co_sv_GW and Br_GW at 900 eV": 66.67}, "error_in_%": {"Co and Br at 400 eV": -31.3, "Co_pv and Br at 400 eV": -25.7, "Co_sv_GW and Br_GW at 900 eV": -33.6}}, {"distance_Å": 1.1, "all_electrons_eV": 61.02, "VASP_eV": {"Co and Br at 400 eV": 47.6, "Co_pv and Br at 400 eV": 48.51, "Co_sv_GW and Br_GW at 900 eV": 43.49}, "error_in_%": {"Co and Br at 400 eV": -22.0, "Co_pv and Br at 400 eV": -20.5, "Co_sv_GW and Br_GW at 900 eV": -28.7}}, {"distance_Å": 1.2, "all_electrons_eV": 36.85, "VASP_eV": {"Co and Br at 400 eV": 32.2, "Co_pv and Br at 400 eV": 31.86, "Co_sv_GW and Br_GW at 900 eV": 29.02}, "error_in_%": {"Co and Br at 400 eV": -12.6, "Co_pv and Br at 400 eV": -13.5, "Co_sv_GW and Br_GW at 900 eV": -21.2}}, {"distance_Å": 1.3, "all_electrons_eV": 21.75, "VASP_eV": {"Co and Br at 400 eV": 20.47, "Co_pv and Br at 400 eV": 20.18, "Co_sv_GW and Br_GW at 900 eV": 18.9}, "error_in_%": {"Co and Br at 400 eV": -5.9, "Co_pv and Br at 400 eV": -7.2, "Co_sv_GW and Br_GW at 900 eV": -13.1}}, {"distance_Å": 1.4, "all_electrons_eV": 12.11, "VASP_eV": {"Co and Br at 400 eV": 11.97, "Co_pv and Br at 400 eV": 11.92, "Co_sv_GW and Br_GW at 900 eV": 11.37}, "error_in_%": {"Co and Br at 400 eV": -1.2, "Co_pv and Br at 400 eV": -1.6, "Co_sv_GW and Br_GW at 900 eV": -6.1}}, {"distance_Å": 1.5, "all_electrons_eV": 5.893, "VASP_eV": {"Co and Br at 400 eV": 6.065, "Co_pv and Br at 400 eV": 6.103, "Co_sv_GW and Br_GW at 900 eV": 5.805}, "error_in_%": {"Co and Br at 400 eV": 2.9, "Co_pv and Br at 400 eV": 3.6, "Co_sv_GW and Br_GW at 900 eV": -1.5}}, {"distance_Å": 1.6, "all_electrons_eV": 1.907, "VASP_eV": {"Co and Br at 400 eV": 2.102, "Co_pv and Br at 400 eV": 2.122, "Co_sv_GW and Br_GW at 900 eV": 1.924}}, {"distance_Å": 1.8, "all_electrons_eV": -2.143, "VASP_eV": {"Co and Br at 400 eV": -2.069, "Co_pv and Br at 400 eV": -2.081, "Co_sv_GW and Br_GW at 900 eV": -2.147}}, {"distance_Å": 2.0, "all_electrons_eV": -3.5, "VASP_eV": {"Co and Br at 400 eV": -3.473, "Co_pv and Br at 400 eV": -3.476, "Co_sv_GW and Br_GW at 900 eV": -3.501}}, {"distance_Å": 2.2, "all_electrons_eV": -3.698, "VASP_eV": {"Co and Br at 400 eV": -3.675, "Co_pv and Br at 400 eV": -3.678, "Co_sv_GW and Br_GW at 900 eV": -3.693}}]}, "run_times": ["a free atom's levels in PySCF, in r²SCAN and then Hartree–Fock, to choose its frozen core, 2 runs (1 atoms): 5 to 7 s each on 16 vCPUs (AMD EPYC).", "all-electron runs of a free atom in PySCF: a search of its configurations in r²SCAN, and then LDA, PBE0, ωB97M-V, Hartree–Fock, MP2 and CCSD(T), 2 runs (1 atoms): 13 to 148 s each on 16 vCPUs (AMD EPYC).", "all-electron runs of the pair at each distance in PySCF: a search of its configurations in r²SCAN, and then LDA, PBE0, ωB97M-V, Hartree–Fock, MP2 and CCSD(T) (2 atoms): 4,801 s on 32 vCPUs (Intel Xeon).", "a search of the pair's configurations, in all-electron Hartree–Fock in PySCF (2 atoms): 1,177 s on 16 vCPUs (Intel Xeon).", "all-electron runs of a free atom in PySCF, from each high-spin filling of its s and d orbitals: r²SCAN, LDA, PBE0, ωB97M-V, Hartree–Fock, MP2 and CCSD(T) (1 atoms): 153 s on 16 vCPUs (Intel Xeon).", "all-electron r²SCAN single points without spin in PySCF, of the pair and its atoms (2 atoms): 81 s on 16 vCPUs (AMD EPYC)."]}